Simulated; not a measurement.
{"formula": "RbMg4Mn6O15", "space_group": "Im-3m", "property": "magnetic ground state among collinear orders", "method": {"name": "r²SCAN+U (U = 1.7 eV on Mn)", "program": "dft", "known_error": "On oxides and halides with a U in our tests, it told rightly whether a magnet has a net moment or is an antiferromagnet in 158 of 184, missed measured ordered moments by 0.3 μB on average, and gave an order to 10 of 11 that really have none. Its competing phases and elements may have used one too. Put on one zero, their energies agreed within 0.13 meV per atom in nine of ten, but about one magnetic run in fifty ended in another state."}, "notes": ["The moments are spins alone, and a site's is that within a sphere whose radius is about 0.4 of its atom's shortest bond.", "A label such as O1 counts that element's sites, in the structure's order.", "The polarisation is averaged over about 0.1 eV."], "caution": "Some of these results are doubtful; see the notes after them.", "values": {"magnetic_order": "ferromagnetic", "kind_of_order_is_decided_in_this_method": true, "net_moment_μB_per_formula_unit": 21.0, "magnetisation_T": 0.86, "site_moments_μB": {"Mn": 3.09, "O1": -0.03}, "spin_polarisation_at_fermi_level_percent": 100, "whole_band_gap_of_the_insulating_spin_eV": 4.21, "list_of_orders": [{"order": "parallel spins", "energy_meV_per_magnetic_atom": 0}, {"order": "spins opposed in 1/3 of the Mn–Mn pairs at 2.93 Å and none at 4.14 Å", "energy_meV_per_magnetic_atom": 22}, {"order": "spins opposed in 2/3 of the Mn–Mn pairs at 2.93 Å and none at 4.14 Å", "energy_meV_per_magnetic_atom": 39}, {"order": "spins opposed in all of the Mn–Mn pairs at 2.93 Å and none at 4.14 Å", "energy_meV_per_magnetic_atom": 59}, {"order": "spins opposed in half of the Mn–Mn pairs at 2.93 Å and all at 4.14 Å", "energy_meV_per_magnetic_atom": 285}]}, "structure": {"cell": {"a": 8.29}, "sites": [["Rb", "2a", 0, 0, 0], ["Mg", "8c", 0.25, 0.25, 0.25], ["Mn", "12d", 0.25, 0, 0.5], ["O", "6b", 0, 0.5, 0.5], ["O", "24h", 0, 0.2697, 0.2697]], "relaxed_in": "r²SCAN+U (U = 1.7 eV on Mn)", "starting_structure": "a calculated one from the Materials Cloud three-dimensional crystals database, as copied in the data set Massive Atomic Diversity"}, "ground_state": {"method": "r²SCAN+U", "program": "dft", "energy_above_hull_meV_per_atom": 0}, "notes_on_the_results": {"notes": ["By their coarse meshes of k-points, the list's energies can be several meV off.", "The pairs that O bridges at over 140° are Mn–O–Mn at 4.14 Å (180°).", "This is the lowest state found from eight collinear starts. The list's distances and energies, per Mn, are from rougher runs with fewer k-points, on the structure relaxed from parallel spins. With the two compared states relaxed and with the full k-points, the best other state lies 17.9 meV per Mn higher. The list leaves out further states, from +102 up.", "The electrons with a U may settle in several states, and this is the lowest that a search found in this cell.", "It is a half-metal, with its gap in the minority spin.", "The crystal comes out as a metal with its U, which suits insulators: a U favours moments, and an order of charges or orbitals that would open a gap can be missed."]}}